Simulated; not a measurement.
{"formula": "Mg4RuIrGe2", "space_group": "P-6m2", "property": "Mössbauer parameters", "of": {"nucleus": "193Ir"}, "method": {"name": "r²SCAN", "program": "dft", "known_error": "In our tests its isomer shifts missed 7 measured ones by 0.12 mm/s on average, of a range of 2.5, but none was in an alloy."}, "notes": ["The parameters are for atoms at rest. They are calculated with harder PAW data than usual. Velocities are for the γ ray of 73 keV.", "The isomer shift is against Ir metal, from the density at the nucleus by a straight line that is fitted to the measured shifts of 7 sites. So few sites make the known error itself unsure, and five of them are complex ions, which we calculated in salts of our own choice. We have compared this nucleus's splitting with measurement in only one oxide, where they agreed.", "Spin–orbit coupling is left out, which can move the gradients at and beside Ir. In our tests it moved some heavy elements' by next to nothing, and Bi's in Bi₂Se₃ by over half."], "caution": "Some of these results are doubtful; see the notes after them.", "values": {"sites": {"Ir": {"isomer_shift_mm_per_s": 0.4, "quadrupole_splitting_mm_per_s": null}}}, "structure": {"cell": {"a": 4.255, "c": 8.87}, "sites": [["Mg", "2g", 0, 0, 0.3325], ["Mg", "2h", "1/3", "2/3", 0.1685], ["Ru", "1a", 0, 0, 0], ["Ir", "1d", "1/3", "2/3", 0.5], ["Ge", "1e", "2/3", "1/3", 0], ["Ge", "1f", "2/3", "1/3", 0.5]], "relaxed_in": "r²SCAN", "starting_structure": "a calculated one from the Open Quantum Materials Database"}, "ground_state": {"method": "r²SCAN", "program": "dft", "energy_above_hull_meV_per_atom": 27, "magnetic_order": "none"}, "notes_on_the_results": {"notes": ["At Ir the quadrupole splitting comes out as 0.01 mm/s in size. That isn't given as a value, since a coarser mesh of k-points changes it by 0.29 mm/s."]}, "run_times": {"this_property": ["r²SCAN single point with electric field gradients (8 atoms, 3,610 k-points, 800 eV cutoff): 53 s on 16 vCPUs (AMD EPYC).", "r²SCAN single point with electric field gradients (8 atoms, 1,575 k-points, 800 eV cutoff): 79 s on 4 vCPUs (AMD EPYC).", "Together these used 19 vCPU-minutes."]}}